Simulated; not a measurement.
{"formula": "Fe2TiO5", "space_group": "Cmcm", "property": "phonon spectrum", "method": {"name": "harmonic phonons by finite displacements in r²SCAN+U", "program": "The DFT code for the forces and phonopy 4.13 for the interpolation, with our own scripts for the force constants and sums", "known_error": "In our tests of r²SCAN on magnetic insulators, mostly with a U, the highest optical frequency at Γ, without any longitudinal shift, was typically 1% from the measured one and at worst 35% (17 crystals), and the entropy, which lacks the spins' part, up to 22% too low (4)."}, "notes": ["The force constants are from frozen waves at 8 distinct wavevectors, on a superlattice that is at least 7 Å across.", "Its magnetic state has less symmetry than its space group, as has any distortion that comes with it, which can split modes, and where it makes two kinds of one named point, the softer is listed.", "The LO–TO splitting is from Born charges and ε∞ found by perturbation theory with PBEsol+U, on the crystal as relaxed in PBEsol+U, with a U of 3.5 eV on Fe, so the longitudinal modes and the highest frequency are less sure than the rest.", "The optical frequencies at Γ are without the shift of the longitudinal modes.", "The sums over the modes are given whether or not the crystal survives to each temperature, and leave out anharmonicity, thermal expansion and the spins' part.", "An instability between the calculated wavevectors could be missed, as could a weak one to a uniform strain.", "The Debye temperature is that of a Debye spectrum with the same mean frequency, and can lie far from the usual one, which rests on the sound waves.", "Wavevectors q are in the reciprocal axes of the conventional cell. After ≡ comes the shortest equivalent one.", "The remaining notes are on the crystal's structure and ground state.", "A real form can lie above another if it is made at high pressure or temperature. DFT can also misrank two forms, as r²SCAN puts rutile above anatase, and hcp Co above bcc.", "In our tests on oxides, the gap in r²SCAN with a U missed measured ones by 0.5 eV on average, and was about as often too wide as too narrow.", "r²SCAN+U can choose the wrong magnetic order, or give one to a crystal that really has none."], "caution": "Some of these results are doubtful; see the notes after them.", "structure": {"cell": {"a": 3.734, "b": 9.875, "c": 9.945}, "sites": [["Fe", "8f", 0, 0.14, 0.0623], ["Ti", "4c", 0, 0.8191, 0.25], ["O", "4c", 0, 0.2527, 0.25], ["O", "8f", 0, 0.0474, 0.6188], ["O", "8f", 0, 0.3064, 0.5783]], "relaxed_in": "r²SCAN+U (U = 2.5 eV on Fe and 1.4 eV on Ti)", "starting_structure": "a calculated one from the Materials Project"}, "values": {"has_imaginary_modes": false, "highest_frequency_cm-1": 822, "optical_frequencies_at_gamma_cm-1": [127, 135, 137, 144, 166, 170, 199, 199, 201, 210, 212, 215, 233, 241, 241, 261, 265, 289, 299, 311, 313, 351, 352, 366, 391, 401, 401, 413, 420, 441, 443, 465, 475, 486, 492, 516, 567, 572, 621, 622, 639, 666, 733, 777, 784], "highest_longitudinal_frequency_at_gamma_cm-1": 822, "frequencies_at_zone_boundary_cm-1": {"q = (0, 0, 1/2)": [68, 68, 76, 76, 131, 131, 170, 170, 188, 188, 190, 190, 204, 204, 222, 222, 257, 257, 272, 272, 304, 304, 320, 320, 358, 358, 395, 395, 397, 397, 441, 441, 458, 458, 474, 474, 495, 495, 559, 559, 593, 593, 658, 658, 742, 742, 781, 781], "q = (1, 0, 0) ≡ (0, 1, 0)": [75, 114, 141, 142, 146, 147, 152, 162, 171, 174, 177, 184, 199, 225, 228, 236, 236, 254, 258, 278, 286, 286, 295, 324, 337, 351, 370, 382, 400, 403, 422, 438, 462, 464, 476, 486, 507, 512, 539, 572, 581, 622, 625, 639, 667, 710, 808, 817], "q = (1, 0, 1/2) ≡ (0, 1, 1/2)": [105, 105, 115, 115, 154, 154, 162, 162, 179, 179, 184, 184, 208, 208, 222, 222, 255, 255, 270, 270, 284, 284, 316, 316, 355, 355, 365, 365, 390, 390, 437, 437, 472, 472, 475, 475, 507, 507, 556, 556, 593, 593, 658, 658, 667, 667, 814, 814], "q = (1/2, 1/2, 0)": [115, 122, 152, 155, 158, 160, 165, 174, 190, 192, 197, 207, 270, 278, 280, 294, 297, 298, 302, 319, 327, 336, 341, 345, 351, 351, 359, 369, 376, 381, 397, 420, 429, 432, 437, 445, 487, 504, 567, 581, 604, 630, 671, 680, 694, 736, 765, 792], "q = (1/2, 1/2, 1/2)": [132, 132, 134, 134, 162, 162, 173, 173, 192, 192, 203, 203, 272, 272, 292, 292, 303, 303, 317, 317, 329, 329, 334, 334, 342, 342, 356, 356, 401, 401, 411, 411, 427, 427, 436, 436, 495, 495, 573, 573, 623, 623, 673, 673, 711, 711, 782, 782]}, "dispersion_cm-1": {"(ζ, 0, 0)": {"ζ = 0": [0, 0, 0, 127, 135, 137, 144, 166, 170, 199, 201, 203, 210, 212, 215, 233, 241, 241, 261, 278, 289, 299, 312, 313, 351, 352, 366, 391, 401, 401, 413, 420, 441, 443, 475, 486, 492, 516, 567, 572, 607, 621, 639, 666, 710, 733, 777, 784], "ζ = 1/2*": [118, 138, 149, 157, 158, 163, 167, 175, 178, 180, 186, 206, 272, 275, 288, 292, 300, 305, 313, 320, 326, 327, 339, 348, 350, 356, 360, 368, 382, 389, 397, 399, 409, 434, 448, 457, 487, 505, 572, 580, 608, 631, 667, 679, 687, 735, 767, 792], "ζ = 1": [75, 114, 141, 142, 146, 147, 152, 162, 171, 174, 177, 184, 199, 225, 228, 236, 236, 254, 258, 278, 286, 286, 295, 324, 337, 351, 370, 382, 400, 403, 422, 438, 462, 464, 476, 486, 507, 512, 539, 572, 581, 622, 625, 639, 667, 710, 808, 817]}, "(0, ζ, 0)": {"ζ = 0": [0, 0, 0, 127, 135, 137, 144, 166, 170, 199, 199, 201, 210, 212, 215, 233, 241, 241, 261, 265, 289, 299, 313, 333, 351, 352, 366, 391, 401, 401, 419, 441, 443, 465, 475, 486, 492, 516, 550, 572, 575, 621, 622, 639, 666, 777, 784, 822], "ζ = 1/2*": [48, 67, 136, 136, 143, 144, 149, 166, 170, 182, 183, 187, 196, 215, 217, 236, 246, 247, 267, 273, 277, 297, 307, 318, 344, 352, 374, 382, 388, 417, 420, 437, 450, 463, 470, 486, 506, 512, 555, 570, 572, 622, 622, 639, 667, 749, 792, 822], "ζ = 1": [75, 114, 141, 142, 146, 147, 152, 162, 171, 174, 177, 184, 199, 225, 228, 236, 236, 254, 258, 278, 286, 286, 295, 324, 337, 351, 370, 382, 400, 403, 422, 438, 462, 464, 476, 486, 507, 512, 539, 572, 581, 622, 625, 639, 667, 710, 808, 817]}, "(0, 0, ζ)": {"ζ = 0": [0, 0, 0, 128, 135, 137, 144, 166, 170, 199, 199, 201, 210, 212, 233, 241, 241, 261, 264, 265, 299, 311, 313, 336, 351, 352, 391, 397, 401, 413, 420, 441, 443, 465, 466, 486, 492, 516, 529, 567, 572, 622, 639, 666, 730, 733, 777, 784], "ζ = 1/4*": [35, 39, 68, 104, 109, 157, 169, 169, 174, 180, 194, 195, 204, 216, 228, 234, 248, 263, 264, 267, 305, 310, 310, 329, 355, 356, 392, 397, 397, 406, 430, 443, 448, 464, 467, 482, 491, 506, 543, 566, 578, 611, 647, 664, 736, 737, 778, 784], "ζ = 1/2": [68, 68, 76, 76, 131, 131, 170, 170, 188, 188, 190, 190, 204, 204, 222, 222, 257, 257, 272, 272, 304, 304, 320, 320, 358, 358, 395, 395, 397, 397, 441, 441, 458, 458, 474, 474, 495, 495, 559, 559, 593, 593, 658, 658, 742, 742, 781, 781]}}, "density_of_states": {"bin_width_cm-1": 50, "percent_of_modes": [0, 2, 7, 14, 6, 10, 13, 11, 9, 5, 3, 4, 4, 5, 2, 3, 1]}, "mean_frequency_cm-1": 371, "mean_frequency_by_element_cm-1": {"Fe": 250, "Ti": 315, "O": 431}, "debye_temperature_of_the_mean_frequency_K": 712, "widest_gap_cm-1": 0, "zero_point_energy_meV_per_atom": 69.0, "vibrational_free_energy_meV_per_atom": {"50 K": 69, "100 K": 68, "200 K": 61, "298 K": 46, "600 K": -34, "1000 K": -195}, "vibrational_entropy_J_per_K_mol_atoms": {"50 K": 0.6, "100 K": 3.4, "200 K": 10.7, "298 K": 17.5, "600 K": 32.4, "1000 K": 44.5}, "isochoric_heat_capacity_J_per_K_mol_atoms": {"50 K": 1.8, "100 K": 6.7, "200 K": 14.7, "298 K": 18.9, "600 K": 23.1, "1000 K": 24.2}, "isochoric_specific_heat_at_298_K_J_per_g_K": 0.63, "mean_on_site_force_constant_N_per_m": {"Fe": 255, "Ti": 343, "O": 208}, "rms_displacement_along_one_axis_at_298_K_Å": null, "rms_displacement_along_one_axis_at_0_K_Å": null, "rms_displacement_by_axis_at_298_K_Å": null}, "measured": ["Measured: heat capacity 164.3 J/(mol K) (pseudobrookite, 298 K).", "Measured: standard entropy 156.48 J/(mol K) (pseudobrookite, 298 K).", "Measured: standard entropy 37.4 cal/(mol K) (298 K)."], "ground_state": {"method": "r²SCAN+U", "program": "dft", "energy_above_hull_meV_per_atom": 28, "magnetic_order": "antiferromagnetic"}, "notes_on_the_results": {"notes": ["No mode is imaginary at the wavevectors that were calculated. Between them the interpolation dips to 24i cm⁻¹ in a few modes, which is probably its own error.", "The zone's boundary is listed only where a wave doubles the cell. The softest mode there has 47% of its kinetic energy on Fe, 32% on O and 21% on Ti, and moves the atoms mostly along b.", "The spectrum has no gap wider than 6 cm⁻¹.", "The displacements are unsettled and may be far off, and the sums at 50 to 200 K are less sure than the rest, since they rest on the longest waves, which the interpolation makes too soft.", "The forces are those of its calculated antiferromagnetic order at 0 K.", "The dispersion's lines are in the reciprocal axes of the conventional cell, and run from Γ up to the wave that doubles the primitive cell. A point with * is interpolated, which is least sure for the lowest branches, and can make a real mode imaginary. At ζ = 0 the longitudinal modes have their shift for that direction. On a superlattice under 10 Å across, a low mode with * can be off by half or more, as one was in our test of HfVGe. The moments make some equivalent directions unlike. Each line is only one of those, and its indices don't say which. Here the interpolation may well make the lowest modes too soft.", "The remaining notes are on the crystal's structure and ground state.", "Another structure of this formula, one from the Materials Project in space group Cmc2_1, lies 9 meV per atom below the crystal."]}, "run_times": {"this_property": ["r²SCAN+U single point, 114 runs (spin-polarised): from 21 s (32 atoms, 48 k-points) to 2.8 min (64 atoms, 24 k-points) on 16 vCPUs (AMD EPYC), summing to 2.9 h.", "PBEsol+U single point (32 atoms, 36 k-points, spin-polarised): 32 s on 4 vCPUs (AMD EPYC).", "PBEsol+U single point (32 atoms, 120 k-points, spin-polarised): 30 s on 16 vCPUs (AMD EPYC).", "PBEsol+U relaxation (32 atoms, 36 k-points, spin-polarised, 6 steps): 23 s on 16 vCPUs (AMD EPYC).", "PBEsol+U single point with band energies, 2 runs (32 atoms, 120 k-points, spin-polarised): 35 s (bands at 14 k-points) and 52 s (bands at 77 k-points) on 16 vCPUs (AMD EPYC).", "PBEsol+U DFPT permittivity and Born charges with their ground state (32 atoms, 40 k-points, 48-point k-mesh for the field's response in a reduced basis, spin-polarised): 6.2 min on 16 vCPUs (AMD EPYC).", "phonopy, phonon spectrum and thermal properties from given force constants (16 atoms): 4 s on 4 vCPUs (AMD EPYC).", "phonopy, phonon density of states from given force constants (16 atoms): 2 s on 4 vCPUs (AMD EPYC).", "phonopy, phonon dispersion from given force constants (16 atoms): 2 s on 4 vCPUs (AMD EPYC).", "Together these used 49 vCPU-hours."]}}